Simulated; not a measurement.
{"formula": "EuOs4Sb12", "space_group": "Im-3", "property": "a calculation that gave no result", "of": "relaxed structure and ground state", "method": {"name": "BEEF-vdW", "program": "VASP 6.6.1", "in_general": "The crystal is relaxed with density functional theory in VASP, a plane-wave PAW code, using BEEF-vdW, a nonlocal van der Waals functional that was trained on molecules, solids and surfaces, with spin. DFT starts from a learned potential's guess (PET-MAD or PET-OMat) where that lies near the starting structure, and from the starting structure too where the guess goes far. A few collinear magnetic orders are tried wherever a moment survives, and the relaxation keeps the starting symmetry unless such an order lowers it. All this is at 0 K, for perfectly ordered crystals, without zero-point energy, spin–orbit coupling or a Hubbard U. VASP gives the energies, forces and stresses, and our own optimiser moves the atoms and the cell, with the stress corrected for the finite cutoff."}, "notes": ["Its times may leave out other runs that it had begun."], "structure": {"relaxed_in": null, "starting_structure": "a calculated one from the Materials Project", "before_relaxation": {"space_group": "Im-3", "cell": {"a": 9.659}, "sites": [["Eu", "2a", 0, 0, 0], ["Os", "8c", 0.25, 0.25, 0.25], ["Sb", "24g", 0, 0.1569, 0.3396]]}}, "notes_on_the_results": {"notes": ["The electrons did not reach self-consistency."]}, "run_times": {"this_calculation": ["VASP, BEEF-vdW single point, 7 runs (spin-polarised): from 1.9 min (17 atoms, 3×3×3 k-mesh, light settings) to 70 min (34 atoms, 32 k-points, light settings) on 32 vCPUs, summing to 3.1 h.", "The learned potential PET-OMat, finite-difference Hessian to precondition DFT's relaxation (17 atoms): 9 s on 4 vCPUs (Intel Xeon).", "VASP, BEEF-vdW relaxation (17 atoms, 4×4×4 k-mesh, spin-polarised, 3 steps): 13 min on 32 vCPUs (AMD EPYC).", "VASP, BEEF-vdW single point, unfinished (68 atoms, 16 k-points, spin-polarised, light settings): 10 h on 32 vCPUs (AMD EPYC).", "VASP, BEEF-vdW single point with band energies, with its SCF unconverged, 2 runs (17 atoms, 108 k-points, spin-polarised): 35 to 60 min each on 32 vCPUs.", "VASP, check of an input that wasn't run, unfinished: 2 s on 32 vCPUs (Intel Xeon).", "Together these used 477 vCPU-hours."]}}